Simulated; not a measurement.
{"formula": "Hf6Ni16Ge7", "space_group": "Fm-3m", "property": "electric field gradients and quadrupole couplings", "method": {"name": "r²SCAN", "program": "our DFT code", "known_error": "In our tests on 74 crystals, 83 quadrupole couplings of various elements lay typically 10% from the measured ones, and within 25% four times in five, though small ones can be far off."}, "notes": ["The gradients are for atoms at rest. Vzz is the tensor's principal value of largest size. A coupling is the size of eQVzz/h, for the isotope's tabulated quadrupole moment Q (Stone, IAEA, INDC(NDS)-0833, 2021). A site's number counts its element's sites in the structure's order.", "Spin–orbit coupling is left out, which can move the gradients at and beside Hf. In our tests it moved some heavy elements' by next to nothing, and Bi's in Bi₂Se₃ by over half."], "caution": "Some of these results are doubtful; see the notes after them.", "values": {"sites": {"Hf": {"Vzz_1e21_V_per_m2": 10.5, "asymmetry": 0.0, "isotope": "177Hf", "quadrupole_coupling_size_MHz": 858, "highest_NQR_line_MHz": 184}, "Ni1": {"Vzz_1e21_V_per_m2": -0.84, "asymmetry": 0.0, "isotope": "61Ni", "quadrupole_coupling_size_MHz": 3.29, "highest_NQR_line_MHz": 1.64}, "Ni2": {"Vzz_1e21_V_per_m2": 0.27, "asymmetry": 0.0, "isotope": "61Ni", "quadrupole_coupling_size_MHz": 1.06, "highest_NQR_line_MHz": 0.529}, "Ge1": {"Vzz_1e21_V_per_m2": 0.0}, "Ge2": {"Vzz_1e21_V_per_m2": -4.73, "asymmetry": 0.94, "Vzz_axis": "along ⟨100⟩", "isotope": "73Ge", "quadrupole_coupling_size_MHz": 22.4, "highest_NQR_line_MHz": 3.45}}}, "structure": {"cell": {"a": 11.504}, "sites": [["Hf", "24e", 0.2948, 0, 0], ["Ni", "32f", 0.1185, 0.1185, 0.1185], ["Ni", "32f", 0.3316, 0.3316, 0.3316], ["Ge", "4a", 0, 0, 0], ["Ge", "24d", 0, 0.25, 0.25]], "relaxed_in": "r²SCAN", "starting_structure": "a calculated one from the Materials Project"}, "ground_state": {"method": "r²SCAN", "program": "our DFT code", "energy_above_hull_meV_per_atom": 0, "magnetic_order": "none"}, "notes_on_the_results": {"notes": ["By Löwdin's projections, Ge2's p orbital along the axis of Vzz holds 1.14 electrons, and the two across it 1.12 each on average. These counts move charge from anions to cations, so they compare only between sites with like neighbours, and to about 0.03 electron. In our tests an imbalance of under 0.2 electron followed the gradient poorly.", "The gradient at Ni1 and Ni2 is less sure than the known error says. In our repeats of gradients over 0.3 × 10²¹ V/m² that passed our other checks, our DFT code's and VASP's sizes differed by over a quarter at 17 of 48 sites of Ni and 12 of 44 of Ir, against 4% of all others.", "At Hf, Ni1 and Ni2, a coarser mesh of k-points may change the gradient by up to a quarter, or by 0.04 × 10²¹ V/m² where it is small.", "Where the asymmetry is near 1, Vzz's sign and axis say little."]}, "run_times": {"this_property": ["Our DFT code, r²SCAN single point with electric field gradients (29 atoms, 7×7×7 k-mesh): 22 s on 16 vCPUs (AMD EPYC).", "Our DFT code, r²SCAN single point with electric field gradients (29 atoms, 5×5×5 k-mesh): 22 s on 4 vCPUs (AMD EPYC).", "Our DFT code, r²SCAN single point (29 atoms, 6×6×6 k-mesh): 52 s on 4 vCPUs (AMD EPYC).", "Together these used 11 vCPU-minutes."]}}